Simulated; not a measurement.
{"formula": "V2WO8", "space_group": "Cm", "property": "Seebeck coefficient against doping and temperature", "of": {"carriers": "electrons"}, "method": {"name": "Boltzmann equation at a constant relaxation time, on r²SCAN's bands with spin–orbit coupling", "program": "The DFT code and BoltzTraP2 26.3.1", "known_error": "In our only tests with gaps over 1 eV in r²SCAN, on three oxides and TiCoSb, whose gaps reach 2.2 eV, it fell short of all 14 measured coefficients, typically by a third. Our checks add no k-points between the lines that a note describes, so a value can occasionally be off by several times what they show, above all where many bands cross near an edge, as in a supercell."}, "notes": ["Each mass is that of one parabolic band with as many electrons and the same conductivity or Seebeck coefficient.", "While one sign of carrier conducts, the coefficient depends on how the relaxation time changes with energy, and not on its length. The second set of values has scattering in proportion to the density of states, which in doped crystals missed measurements by more, nearly always falling short, and sometimes had the wrong sign.", "The highest power factor is sought among the dopings of 10¹⁷ to 10²¹ per cm³ that give the coefficient the carriers' own sign, and leave the Fermi level within 0.5 eV of the gap.", "Doping only moves the Fermi level in the static crystal's bands, which is crude at 10²¹ per cm³. Phonon drag and polarons are left out, and whether the crystal can be so doped or so heated isn't calculated.", "The remaining notes are on the crystal's structure and ground state.", "The gap in r²SCAN is typically 20 to 30% too narrow, by our tests."], "caution": "Some of these results are doubtful; see the notes after them.", "structure": {"cell": {"a": 18.967, "b": 3.665, "c": 4.107, "beta": 90.12}, "sites": [["V", "2a", 0, 0, 0], ["V", "2a", 0.3792, 0, 0.2066], ["W", "2a", 0.1899, 0, 0.0252], ["O", "2a", 0.0007, 0, 0.6158], ["O", "2a", 0.0908, 0, 0.0978], ["O", "2a", 0.1898, 0, 0.6052], ["O", "2a", 0.2884, 0, 0.1023], ["O", "2a", 0.3777, 0, 0.5907], ["O", "2a", 0.4806, 0, 0.0955], ["O", "2a", 0.6894, 0, 0.1147], ["O", "2a", 0.8981, 0, 0.112]], "relaxed_in": "r²SCAN", "starting_structure": "a calculated one from the Alexandria database"}, "values": {"net_doping_per_cm3": [1e+18, 1e+19, 1e+20, 1e+21], "seebeck_coefficient_microvolt_per_K": {"300 K": [-608, -411, -222, -72], "600 K": [-695, -497, -301, -115], "900 K": [-731, -534, -336, -140]}, "seebeck_coefficient_with_scattering_by_density_of_states_microvolt_per_K": {"300 K": [-547, -350, -164, -61], "600 K": [-655, -457, -265, -115], "900 K": [-716, -519, -324, -149]}, "seebeck_coefficient_by_axis_microvolt_per_K": {"best conducting": {"300 K": [-615, -417, -229, -78], "600 K": [-704, -506, -309, -122], "900 K": [-740, -542, -344, -146]}, "second": {"300 K": [-585, -388, -197, -40], "600 K": [-654, -456, -259, -61], "900 K": [-681, -483, -284, -77]}, "third": {"300 K": [-589, -391, -200, -24], "600 K": [-649, -450, -252, -46], "900 K": [-655, -473, -274, -62]}}, "conductivity_over_relaxation_time_1e18_per_ohm_m_s": {"300 K": [0.019, 0.19, 1.9, 16], "600 K": [0.017, 0.17, 1.7, 15], "900 K": [0.015, 0.15, 1.5, 14]}, "conductivity_over_relaxation_time_by_axis_1e18_per_ohm_m_s": {"best conducting": {"300 K": [0.046, 0.46, 4.5, 41], "600 K": [0.042, 0.42, 4.2, 39], "900 K": [0.04, 0.4, 4.0, 37]}, "second": {"300 K": [0.0097, 0.096, 0.9, 5.3], "600 K": [0.0065, 0.065, 0.62, 4.1], "900 K": [0.0048, 0.048, 0.46, 3.2]}, "third": {"300 K": [0.0027, 0.027, 0.25, 1.4], "600 K": [0.0018, 0.018, 0.17, 1.0], "900 K": [0.0013, 0.013, 0.12, 0.79]}}, "undoped_seebeck_coefficient_microvolt_per_K": {"900 K": -231}, "undoped_seebeck_coefficient_with_scattering_by_density_of_states_microvolt_per_K": {"900 K": -548}, "undoped_seebeck_coefficient_by_axis_microvolt_per_K": {"best conducting": {"900 K": -769}, "second": {"900 K": 1005}, "third": {"900 K": -418}}, "undoped_conductivity_over_relaxation_time_1e18_per_ohm_m_s": {"900 K": 0.00056}, "undoped_conductivity_over_relaxation_time_by_axis_1e18_per_ohm_m_s": {"best conducting": {"900 K": 0.0011}, "second": {"900 K": 0.00048}, "third": {"900 K": 0.00015}}, "undoped_carriers_of_each_sign_per_cm3": {"900 K": 2.3e+16}, "fermi_level_above_the_conduction_band_bottom_eV": {"300 K": [-0.12, -0.06, 0.01, 0.13], "600 K": [-0.29, -0.17, -0.05, 0.11], "900 K": [-0.49, -0.31, -0.13, 0.09]}, "conductivity_mass_in_electron_masses": {"300 K": [1.5, 1.5, 1.5, 1.8], "600 K": [1.7, 1.7, 1.7, 1.9], "900 K": [1.8, 1.8, 1.9, 2.0]}, "seebeck_mass_in_electron_masses": {"300 K": [2.4, 2.4, 2.5, 2.5], "600 K": [2.4, 2.4, 2.4, 2.1], "900 K": [2.1, 2.1, 2.1, 1.8]}, "highest_power_factor_over_relaxation_time_1e10_W_per_m_K2_s": {"300 K": 11, "600 K": 23, "900 K": 29}, "doping_at_that_power_factor_per_cm3": {"300 K": 3e+20, "600 K": 5e+20, "900 K": 6e+20}, "seebeck_coefficient_at_that_power_factor_microvolt_per_K": {"300 K": -136, "600 K": -169, "900 K": -182}, "gap_of_these_bands_eV": 1.62}, "ground_state": {"method": "r²SCAN", "program": "dft", "energy_above_hull_meV_per_atom": 23, "magnetic_order": "none"}, "notes_on_the_results": {"notes": ["The bands have a gap of 1.62 eV, against a gap of 1.62 eV without spin–orbit coupling.", "Within 0.3 eV of their bottom, the conduction bands have minima at the zone-boundary point k = (1, 0, 0) (one valley). Here k is in the reciprocal axes of the conventional cell. Valleys with a barrier of under 15 meV between them count as one. Where two bands cross, the interpolation can make the crossing look like a valley.", "The sums count the calculated bands' states within 1.2 eV of the band edges, with BoltzTraP2's limit on the Fermi function's argument (fd._FD_XMAX) set to 60. For the second set, our script finds the mean squared velocity at each energy in bins of 0.005 meV, on up to eight randomly shifted k-meshes.", "BoltzTraP2 interpolated the bands from 1,444 k-points that symmetry leaves distinct, and misses further points near the edges by about 1 meV. The crystal's lattice planes lie up to 9.5 Å apart, so each k-point near a band edge was put on a line of 16 across the zone, at right angles to those planes. As a check, the sums were repeated with lines of half as many, and with a Fourier series that is smoother from one line to the next, each time with other random shifts. That changes the given tables of Seebeck coefficients and conductivities by 2% or less, with a coefficient's size taken as at least 86 μV/K and at most 500.", "The undoped values hang on the gap, and the coefficient above all on the assumption that electrons and holes have the same relaxation time. At 900 K they hold only for a perfect crystal, since a real one's defects can outnumber so few carriers. At 300 and 600 K so few carriers cross the gap that they aren't given.", "The values without an axis are for grains of all orientations side by side. In so low a symmetry the axes are the conductivity's principal ones, which are found anew at each doping and temperature. It can conduct under 5% as well along the third as it does at best, so the coefficient there is of little use."]}, "run_times": {"this_property": ["r²SCAN+SOC single point with band energies, 3 runs (11 atoms, 60 k-points): from 13 s (bands at 14 k-points) to 37 s (bands at 244 k-points) on 16 vCPUs (AMD EPYC), summing to 70 s.", "r²SCAN+SOC single point with band energies, 5 runs (11 atoms, 60 k-points): from 2.3 min (bands at 232 k-points) to 10 min (bands at 231 k-points) on 4 vCPUs (Intel Xeon), summing to 25 min.", "BoltzTraP2, band interpolation and Boltzmann transport, 3 runs (11 atoms, 18 bands): from 40 s (731 irreducible k-points) to 58 s (1,444 irreducible k-points) on 4 vCPUs (AMD EPYC), summing to 2.5 min.", "BoltzTraP2, band interpolation and search for valleys (11 atoms, 18 bands, 291 irreducible k-points): 10 s on 4 vCPUs (AMD EPYC).", "Together these used 2.2 vCPU-hours."]}}